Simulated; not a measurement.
{"formula": "Fe2Ge3", "space_group": "R-3c", "property": "magnetic ordering temperature, exchange couplings and magnons", "method": {"name": "r²SCAN linear response, with a classical Monte Carlo", "program": "The DFT code and UppASD 6.0.2"}, "notes": ["The spins are turned slightly, with all the electrons free to relax, and the energy is mapped on E = −Σ J e·e over pairs of unit vectors, so a positive J favours parallel spins.", "The model leaves out anisotropy, which can hold a collinear order against a small gain.", "The Curie–Weiss temperature is much rougher than an ordering temperature, and can have the wrong sign where couplings compete.", "A coupling's neighbours are the number of such pairs that an atom of its first site has, on average.", "The remaining notes are on the crystal's structure and ground state.", "r²SCAN puts the magnetic metals Cr, Fe and Co too low in energy beside many of their compounds, so one that has been made can seem unstable, most of all where that element is among its competing phases.", "r²SCAN can give a metal moments that are too large, or that the real one lacks, and can choose the wrong order."], "caution": "Some of these results are doubtful; see the notes after them.", "structure": {"cell": {"a": 5.466, "c": 18.036}, "sites": [["Fe", "12c", 0, 0, 0.1696], ["Ge", "18e", 0.3549, 0, 0.25]], "relaxed_in": "r²SCAN", "starting_structure": "a calculated one from the Open Quantum Materials Database"}, "values": {"neel_temperature_K": null, "mean_field_temperature_K": null, "curie_weiss_temperature_K": -705, "model_keeps_the_order": false, "magnon_bandwidth_meV": null, "mean_spins_with_what_they_induce_μB": {"Fe": 1.42}, "chief_couplings": [{"pair": "Fe–Fe", "distance_Å": 2.9, "neighbours": 1, "spins": "opposed", "J_meV": -15.3}, {"pair": "Fe–Fe", "distance_Å": 3.16, "neighbours": 3, "spins": "opposed", "J_meV": 8.3}, {"pair": "Fe–Fe", "distance_Å": 4.36, "neighbours": 6, "spins": "parallel", "J_meV": -8.3}, {"pair": "Fe–Fe", "distance_Å": 4.43, "neighbours": 3, "spins": "opposed", "J_meV": -26.0}, {"pair": "Fe–Fe", "distance_Å": 5.47, "neighbours": 6, "spins": "parallel", "J_meV": 12.6}, {"pair": "Fe–Fe", "distance_Å": 6.19, "neighbours": 6, "spins": "opposed", "J_meV": -15.9}]}, "ground_state": {"method": "r²SCAN", "program": "dft", "energy_above_hull_meV_per_atom": 243, "magnetic_order": "antiferromagnetic"}, "notes_on_the_results": {"notes": ["In this calculation it is a metal.", "All of one atom's couplings add up to: Fe +166 meV. In such a sum each counts as positive where it favours this order. The model fades them out between 12 and 24 Å, and each sum is of the faded ones, though the chief couplings are given whole. In the model, parallel spins lie 174 meV per spin above this order, with the structure held.", "Cooled in UppASD, the model ends in another collinear order, 120 meV per spin below this order. That gain is 59.0% of the cooled state's energy. In that state the Fe–Fe pairs at 4.36 Å that are parallel in this order have a mean cosine of −1.00, and the Fe–Fe pairs at 8.87 Å that are parallel in this order have a mean cosine of −1.00.", "In a classical Monte Carlo (UppASD) the cooled state orders at 1410 K, against 1570 K in mean field. Since that state isn't the collinear order that was calculated, neither of its temperatures is given as a value. Couplings from small turns may not hold so far from the calculated order, so they suggest only that turning some spins would lower it.", "The response is on a k-mesh of 675 points, with a smearing of 0.1 eV.", "A metal's distant couplings converge slowly. In our test on 142 metals of up to 16 atoms, by the force theorem, a k-mesh 1.5 times as fine, with the couplings faded out by 36 Å, changed the mean-field temperature by a median 1%. It changed those stiffnesses and magnon speeds that we would give as values by a median 3%, and one in ten by over 14%, and it reversed the order's stability against small turns in 9 of the metals.", "The remaining notes are on the crystal's structure and ground state.", "Another structure of this formula, one built by analogy with a form of Ru₂Ge₃, in space group Pcca, lies 99 meV per atom below the crystal."]}, "run_times": {"this_property": ["r²SCAN single point (10 atoms, 108 k-points, spin-polarised, light settings): 14 s on 4 vCPUs (AMD EPYC).", "r²SCAN single point with exchange couplings (10 atoms, 675 k-points, spin-polarised): 11 min on 8 vCPUs (Intel Xeon).", "UppASD, classical Heisenberg Monte Carlo temperature scan with the model's ground state (4 spins and 3,006 couplings per cell, supercells of some thousands of spins): 7.4 min on 4 vCPUs (AMD EPYC).", "Together these used 2.0 vCPU-hours."]}}